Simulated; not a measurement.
{"material": "amorphous As₁₉Se₃₇S₃₁Te₁₃", "nominal_atomic_percent": {"As": 19.0, "S": 31.0, "Se": 37.0, "Te": 13.0}, "how_its_cells_were_made": "A learned potential (a NEP) cooled 6 melts of about 100 atoms (starting temperature 1200 K) at 0.7 K/ps, under 0.3 GPa, and another, PET-MAD, annealed them. VASP, in r²SCAN+rVV10 without spin, then relaxed each glass's atoms and volume at 0 K. The melts were cooled under a load, which was chosen to bring six trial glasses near their measured densities. So fast a quench leaves more disorder than a real glass has, and the composition may really crystallise or unmix.", "cell": "Number 6 of 6. One cell's values scatter about the glass's.", "atoms_in_the_cell": {"As": 20, "S": 32, "Se": 38, "Te": 13}, "structure": {"method": "A learned potential's quench, last relaxed in r²SCAN+rVV10 by our DFT code.", "cubic_cell_side_angstrom": 14.454, "positions_angstrom": {"As": [[13.53, 8.24, 9.03], [4.81, 11.64, 2.84], [3.79, 13.35, 9.99], [1.46, 8.21, 14.02], [4.77, 5.39, 10.65], [12.65, 0.82, 12.21], [7.0, 14.26, 8.6], [9.55, 8.69, 13.79], [13.78, 0.01, 8.99], [11.8, 1.88, 0.87], [3.48, 8.5, 9.03], [6.13, 11.57, 13.22], [4.24, 2.41, 4.63], [4.02, 13.18, 7.0], [8.15, 7.39, 10.76], [4.79, 2.9, 13.11], [6.4, 8.87, 0.89], [1.98, 2.02, 7.12], [11.01, 6.23, 9.24], [7.55, 4.22, 6.58]], "S": [[12.31, 11.49, 2.56], [4.73, 10.55, 4.86], [14.0, 12.22, 5.72], [11.52, 0.59, 8.96], [14.32, 9.4, 0.72], [5.07, 0.67, 7.69], [8.48, 10.91, 9.61], [0.84, 9.08, 11.97], [4.96, 11.88, 8.72], [5.16, 7.13, 1.78], [7.74, 2.13, 5.81], [1.63, 4.08, 6.06], [0.06, 0.93, 10.96], [4.87, 9.77, 13.98], [7.89, 11.49, 14.45], [5.37, 7.99, 7.83], [12.31, 6.99, 7.55], [10.99, 4.07, 8.61], [10.86, 13.52, 7.79], [8.61, 10.05, 5.59], [4.91, 5.14, 12.93], [10.12, 8.13, 11.63], [2.7, 12.59, 2.75], [0.56, 6.69, 9.75], [9.41, 12.25, 10.85], [13.52, 2.18, 13.79], [8.99, 7.18, 8.65], [2.13, 13.34, 8.36], [11.33, 4.0, 1.35], [8.0, 11.73, 6.55], [2.66, 4.03, 4.26], [2.89, 4.11, 10.4]], "Se": [[13.32, 1.34, 2.76], [1.86, 11.96, 0.84], [8.34, 1.85, 8.39], [3.31, 8.11, 2.39], [10.35, 12.26, 1.7], [13.14, 13.53, 13.93], [7.04, 9.59, 10.64], [12.25, 11.08, 4.71], [4.0, 7.62, 11.2], [4.67, 2.06, 2.27], [2.47, 3.25, 13.9], [9.6, 14.38, 2.31], [7.58, 3.67, 11.92], [5.76, 13.51, 4.0], [3.18, 11.75, 11.75], [5.23, 4.18, 7.39], [7.09, 5.49, 4.54], [8.14, 2.59, 2.68], [11.33, 7.43, 0.4], [2.47, 0.75, 5.1], [13.57, 11.25, 7.58], [0.35, 6.08, 13.85], [0.16, 8.88, 2.84], [7.6, 7.24, 13.99], [14.07, 1.78, 7.39], [2.13, 6.64, 8.13], [0.52, 11.22, 12.27], [5.28, 13.59, 0.07], [11.59, 11.8, 10.76], [12.89, 2.92, 4.38], [4.24, 2.39, 10.77], [7.69, 3.1, 0.41], [9.04, 4.63, 3.51], [11.12, 3.35, 10.72], [0.5, 9.26, 7.4], [3.31, 8.86, 4.66], [6.62, 14.41, 10.97], [10.69, 2.31, 5.26]], "Te": [[2.93, 13.81, 13.68], [13.34, 6.73, 3.37], [11.22, 14.27, 5.44], [9.86, 4.03, 13.77], [8.88, 1.72, 11.05], [2.35, 1.57, 1.33], [8.36, 13.49, 4.69], [4.54, 6.36, 6.24], [12.58, 6.55, 12.72], [12.33, 11.21, 13.14], [9.22, 8.04, 2.69], [8.32, 10.68, 3.26], [11.09, 7.59, 4.68]]}}, "density": {"method": "The volume that VASP's r²SCAN+rVV10 gave after the learned potential's quench.", "known_error": "It was about 4% under the measured density in 32 chalcogenide glasses and films.", "g_per_cm3": 3.95}, "thermal_conductivity": {"method": "Calculated by the harmonic theory of Allen and Feldman, in r²SCAN+rVV10 without spin, by our plane-wave PAW DFT code. That relaxed the cell's atoms again at its volume, to 0.003 eV/Å, and found its force constants by perturbation theory, at 300 eV and Γ. They were interpolated to 4×4×4 wavevectors, with the long-ranged forces of the Born charges. A mode's diffusivity sums its couplings to the others by the heat flux, and we gave that sum's delta function a Gaussian's standard deviation of 0.4 meV, which is four spacings of the lower half of the modes. The modes have Bose–Einstein statistics, and the structure is frozen at every temperature. Anharmonicity, the long free paths of sound waves, any electrons' heat and a film's interfaces are left out.", "known_error": "It usually reads low, and it failed its check on changes. For about 35 chalcogenide glasses and films at room temperature, it gave a median of about 0.75 of the measured value, and 0.6 to 1.15 for eight in ten. Most bulk selenides read about 0.7, as did Ge₂Sb₂Te₅, the best-measured film, while one laboratory's films and two Te-rich glasses mostly read high. It followed the changes among bulk Ge–Ga–Se glasses, but among like tellurides it did worse than assuming none. Other temperatures are unchecked, and many such glasses soften or crystallise below 600 K.", "at_300_k_w_per_m_k": 0.141, "along_x_y_and_z_at_300_k_w_per_m_k": [0.145, 0.12, 0.159], "by_temperature_w_per_m_k": {"100 K": 0.129, "150 K": 0.136, "200 K": 0.139, "250 K": 0.141, "300 K": 0.141, "400 K": 0.142, "500 K": 0.143, "600 K": 0.143}}, "dielectric_response": {"method": "Perturbation theory in r²SCAN+rVV10 by our DFT code, on one shifted k-point, with the ions' part from the harmonic modes at Γ. One soft mode can dominate that part in a cell.", "known_error": "These weren't checked against measurements, and defect levels in a quenched cell's gap can inflate them. In 99 chalcogenide cells the electronic constant was a median 6% above that of a method in VASP, and the static one 9%. In this cell, the program warned that the k-points may be too few for this response.", "electronic_dielectric_constant": 8.91, "static_dielectric_constant": 17.3, "mean_born_charges_e": {"As": 2.01, "S": -1.14, "Se": -0.46, "Te": 1.06}}, "run_times": ["r²SCAN+rVV10 relaxation, perturbation theory with a field and Allen–Feldman sums in our DFT code (103 atoms): 965 s on 16 vCPUs (AMD EPYC)."]}